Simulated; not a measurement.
{"formula": "Sr2Te3O8", "space_group": "C2/c", "property": "lattice thermal conductivity", "of": {"temperature_K": 300}, "method": {"name": "the phonons' Boltzmann equation with three-phonon, four-phonon and isotope scattering, and wave-like tunnelling between branches, on forces from r²SCAN", "program": "The DFT code, phono3py 4.13 and FourPhonon 1.3, with our own scripts for the force constants", "known_error": "In our tests near 300 K, some in PBEsol, crystals that were too anharmonic for this method or had imaginary modes came out at 0.3 to 4 times the measured value."}, "notes": ["The crystal is taken as perfectly ordered, and any mixing of its elements on one kind of site, as in a solid solution, would usually lower the conductivity, and greatly if their masses differ widely.", "An element's sites are numbered in the order in which the structure lists them.", "Wavevectors q are in the reciprocal axes of the conventional cell.", "The values leave out spin–orbit coupling.", "The remaining notes are on the crystal's structure and ground state.", "The gap in r²SCAN is typically 20 to 30% too narrow, by our tests."], "caution": "Some of these results are doubtful; see the notes after them.", "values": {"conductivity_W_per_m_K": null}, "structure": {"cell": {"a": 14.113, "b": 6.149, "c": 13.058, "beta": 95.86}, "sites": [["Sr", "8f", 0.224, 0.1751, 0.3521], ["Te", "4e", 0, 0.8913, 0.25], ["Te", "8f", 0.1394, 0.1481, 0.0737], ["O", "8f", 0.0568, 0.076, 0.3501], ["O", "8f", 0.1241, 0.0874, 0.6687], ["O", "8f", 0.1951, 0.3312, 0.1753], ["O", "8f", 0.2454, 0.0065, 0.0302]], "relaxed_in": "r²SCAN", "starting_structure": "a guess, made by putting other elements into another crystal's structure, and relaxing or resizing it with learned potentials"}, "ground_state": {"method": "r²SCAN", "program": "dft", "energy_above_hull_meV_per_atom": 40, "magnetic_order": "none"}, "notes_on_the_results": {"notes": ["The conductivity isn't settled, since at 300 K the calculated widths of its phonons are on average 11.3% of their frequencies, and we trust this perturbation theory only up to 8%. Without four-phonon scattering, whose calculated rates are unsure once they are so high, the mean width would be 6.5%. The fitted force constants give no imaginary phonon.", "The solution itself came to 0.55 W/(m K), as a mean over directions. That and the figures below may be far off, and count as no values. In our tests, crystals that were too anharmonic mostly came out at 0.4 to 0.9 times their measured conductivities, but CuI at 4 times. The force constants were fitted to the forces in 70 randomly displaced supercells, with Born charges found by perturbation theory with r²SCAN.", "By direction, the solution came to 0.63 W/(m K) along a, 0.45 along b and 0.61 along c, and its principal values are 0.45, 0.45 and 0.76. The lowest lies along b.", "The heat capacity is 1.53 MJ/(m³ K). In displacements as large as classical thermal motion's, the cubic forces are 16% of the harmonic ones. The strongest bonds set that figure, which says little of a loosely held atom. Over all the modes, most of which carry little heat, the phonons' widths are on average 11.3% of their frequencies, and would be 6.5% without four-phonon scattering. Four-phonon collisions make 27% of the scattering of those that carry the heat.", "Half of the heat is carried by phonons below 47 cm⁻¹, and nine tenths below 359, in a spectrum that reaches 787 and whose widest gap runs from 488 to 560. Half is carried by free paths of over 1.0 nm, in modes that hold 5.0% of the heat capacity. Half is carried by phonons that are faster than 1.4 km/s, and half by those that live longer than 0.70 ps. These medians follow whichever modes still carry the heat, so more scattering can raise them.", "By frequency, in steps of 100 cm⁻¹ from zero, the shares of the heat are 64, 13, 10, 5, 1 and 5%, with 2% above 600. By branch, counted from the lowest at each wavevector, the first 6 carry 9, 15, 9, 8, 6 and 5%, and the other 72 together 48%.", "These are the 8 modes with the largest shares of the heat on this mesh of 270 wavevectors, each with its number of equivalent wavevectors, its frequency, speed and lifetime, and their joint share: branch 2 at q = (0, 1/9, 0), ×2, 10 cm⁻¹, 1.6 km/s, 43 ps, 5.8%; branch 4 at q = (1/3, 0, 0), ×2, 27 cm⁻¹, 3.0 km/s, 3.4 ps, 2.1%; branch 3 at q = (0, 0, 1/5), ×2, 16 cm⁻¹, 2.3 km/s, 4.4 ps, 1.0%; branch 4 at q = (1/3, 0, 1/5), ×2, 31 cm⁻¹, 2.8 km/s, 2.1 ps, 0.8%; branch 1 at q = (1/3, 0, −1/5), ×2, 14 cm⁻¹, 1.5 km/s, 5.6 ps, 0.8%; branch 3 at q = (1/3, 0, −1/5), ×2, 24 cm⁻¹, 2.6 km/s, 1.9 ps, 0.8%; branch 42 at q = (0, 0, 1/5), ×2, 258 cm⁻¹, 6.8 km/s, 0.49 ps, 0.7%; branch 4 at q = (1/3, 1/9, 0), ×4, 30 cm⁻¹, 2.2 km/s, 1.4 ps, 0.7%. The modes nearest Γ also stand for the longer waves that the mesh misses, so their shares, and those of the lowest frequencies, depend on the mesh. The four-phonon rates are sampled at random, so the lifetime and share of a mode that is scattered mostly that way can be far off.", "It would be 20% higher without four-phonon scattering, the same with one isotope of each element, and 1% lower by relaxation times, which treat every collision as resisting the flow. Tunnelling between modes gives 67% of it, or 0.37 W/(m K), which is left out of the shares of the heat above. Our own correction for the longest sound waves, which phono3py's mesh samples poorly, gives 2% of the conductivity. In grains of 100 nm, whose walls scatter every phonon, it is 0.55 W/(m K), or 100% as much. That includes 0.37 W/(m K) of tunnelling, which was calculated again with the walls' scattering added to the modes' widths. Of the heat in those grains, tunnelling aside, half is carried below 51 cm⁻¹ and nine tenths below 361, and the lowest three branches carry 30%. With tunnelling, the conductivity within such a grain is 0.63 W/(m K) along a, 0.43 along b and 0.61 along c. Tunnelling isn't calculated again for the mean values without four-phonon scattering and with one isotope of each element, but is held at 0.37 W/(m K).", "By the fitted force constants, the lowest optical mode at Γ is 18 cm⁻¹, with 77% of its kinetic energy on Te (53% on Te2 and 24% on Te1) and 16% on O; and the lowest mode of the waves that double the cell, at the zone-boundary point q = (1, 0, 0), is 6 cm⁻¹, with 63% of its kinetic energy on Te (46% on Te2 and 17% on Te1), 21% on O and 16% on Sr. Under 40 cm⁻¹ the fit can be off by tens of cm⁻¹, and can hide a weak instability. A mode can be low because its atoms are heavy, so these shares needn't show which atom is held most loosely.", "At 300 K its phonons are strongly damped. Heat then also shifts their frequencies, which is left out, and can change the value by a third or more.", "In its harmonic spectrum, by frozen waves, a mode at Γ or on the zone's boundary is too soft, beside the calculation's noise, to be sure of its frequency or that it's real."]}, "run_times": {"this_property": ["Drawing of randomly displaced supercells: 2 s on 4 vCPUs (AMD EPYC).", "r²SCAN single point, 74 runs: from 7 s (78 atoms, 2 k-points) to 52 s (130 atoms, 4 k-points) on 16 vCPUs, summing to 23 min.", "r²SCAN DFPT permittivity and Born charges with their ground state (26 atoms, 24 k-points, further k-points of its own for the field's response): 41 s on 16 vCPUs (Intel Xeon).", "phono3py and FourPhonon, phonon Boltzmann transport with three-phonon scattering and randomly sampled four-phonon processes, after a fit of force constants to given forces (26 atoms, 270 three-phonon q-points): 8.4 min on 16 vCPUs (AMD EPYC).", "Together these used 8.5 vCPU-hours."]}}